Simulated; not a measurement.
{"formula": "CsSbSe2", "space_group": "P2_1/c", "property": "relaxed structure and ground state", "method": {"name": "rVV10", "program": "VASP 6.6.1", "in_general": "The crystal is relaxed with density functional theory in VASP, a plane-wave PAW code, using rVV10, a nonlocal van der Waals functional, with spin. DFT starts from a learned potential's guess (PET-MAD or PET-OMat) where that lies near the starting structure, and from the starting structure too where the guess goes far. A few collinear magnetic orders are tried wherever a moment survives, and the relaxation keeps the starting symmetry unless such an order lowers it. All this is at 0 K, for perfectly ordered crystals, without zero-point energy, spin–orbit coupling or a Hubbard U. VASP gives the energies, forces and stresses, and our own optimiser moves the atoms and the cell, with the stress corrected for the finite cutoff."}, "values": {"volume_Å3_per_atom": 36.29, "density_g_per_cm3": 4.72, "formation_energy_eV_per_atom": -0.728, "band_gap_eV": 1.04, "least_direct_gap_eV": 1.26, "magnetic_order": "none"}, "structure": {"cell": {"a": 7.716, "b": 10.164, "c": 7.576, "beta": 102.21}, "sites": [["Cs", "4e", 0.1612, 0.5618, 0.287], ["Sb", "4e", 0.408, 0.1665, 0.3598], ["Se", "4e", 0.1704, 0.2488, 0.539], ["Se", "4e", 0.3207, 0.5806, 0.7953]], "relaxed_in": "rVV10", "starting_structure": "a measured one from the Crystallography Open Database", "before_relaxation": {"space_group": "P2_1/c", "cell": {"a": 15.47, "b": 10.161, "c": 7.422, "beta": 102.07}, "sites": [["Cs", "4e", 0.1638, 0.061, 0.2057], ["Cs", "4e", 0.3268, 0.5705, 0.2808], ["Sb", "4e", 0.0443, 0.6689, 0.1373], ["Sb", "4e", 0.4498, 0.1643, 0.3532], ["Se", "4e", 0.0854, 0.0627, 0.7108], ["Se", "4e", 0.1523, 0.7426, 0.9416], ["Se", "4e", 0.3315, 0.2482, 0.0303], ["Se", "4e", 0.4061, 0.5771, 0.8084]]}}, "measured": ["Measured at an unlisted temperature: a = 15.470 Å, b = 10.161 Å, c = 7.422 Å and β = 77.93° (Doklady Akademii Nauk SSSR 252, 872, 1980; COD 1540205). The relaxed volume is 1.8% larger. The relaxed crystal is more symmetric than the measured one: its cell's shape differs by strains of up to 1.5%, and its atoms are displaced by up to 0.23 Å. The measured crystal has twice as many atoms in its primitive cell."], "notes_on_the_results": {"notes": ["Relaxed CsSbSe₂: space group P2_1/c, 16 atoms in the primitive cell, 36.29 Å³ per atom, 4.72 g/cm³", "The crystal began in space group P2_1/c with 32 atoms in the primitive cell, and ended within 0.03 Å of this higher symmetry.", "Neighbours: Cs has 9 Se at 3.66 to 4.42 Å and 3 Sb (1 at 3.87 and 2 at 4.43 Å). Sb has 4 Se at 2.62 to 3.11 Å [SbSe₄, with angles of 87 to 178°; 1 more Se at 3.66 Å]. Se1 has 2 Sb at 2.64 and 2.85 Å (98° apart) and 4 Cs at 3.66 to 3.70 Å. Se2 has 2 Sb at 2.62 and 3.11 Å (91° apart) and 5 Cs at 3.79 to 4.42 Å.", "DFT ends in this structure both from the starting structure and from a learned potential's guess.", "Formation energy: −0.728 eV per atom, from bcc Cs (space group Im-3m), rhombohedral Sb (space group R-3m) and trigonal Se (space group P3_121).", "Magnetism: no moments survive from a start with parallel spins.", "Band gap (rVV10): 1.04 eV, indirect, from a point near k = (0.01, 0, 0.38) to the zone-boundary point k = (0.5, 0, 0). The least direct gap is 1.26 eV, at the zone-boundary point k = (0.5, 0, 0). Here k is in the reciprocal axes of the conventional cell."]}, "run_times": {"this_calculation": ["The learned potential PET-MAD, first guess at the structure, which DFT may not use (32 atoms): 12 s on 4 vCPUs (AMD EPYC).", "VASP, rVV10 single point, 3 runs (spin-polarised, light settings): from 84 s (16 atoms, 8 k-points) to 4.5 min (32 atoms, 4 k-points) on 32 vCPUs, summing to 8.7 min.", "The learned potential PET-OMat, finite-difference Hessian to precondition DFT's relaxation, 6 runs: from 11 s (32 atoms) to 18 s (16 atoms) on 4 vCPUs (AMD EPYC), summing to 92 s.", "VASP, rVV10 relaxation, 6 runs: from 4.4 min (16 atoms, 8 k-points, 4 steps) to 25 min (32 atoms, 4 k-points, 9 steps) on 32 vCPUs, summing to 86 min.", "VASP, rVV10 single point with band energies (16 atoms, 16 k-points, bands at 99 k-points): 6.6 min on 32 vCPUs (AMD EPYC).", "Together these used 54 vCPU-hours."]}}